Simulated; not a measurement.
{"defect": "a vacancy of O", "place": "0.6 Å into the amorphous GeO₂ from interface 1, Ge(111) under GeO₂", "stack": "GeO₂ on Ge(111)", "series": ["the O vacancy in a stack of GeO₂ on Ge(111), by its depth at interface 1, Ge(111) under GeO₂"], "model": "The clean cell has 187 atoms and is 12.0 × 10.6 Å in the plane. It repeats 16 Å of Ge and 12 Å of amorphous GeO₂, with no vacuum. In the plane the Ge has r²SCAN's lattice constant (a = 5.677 Å). The film is one small, fully bonded network of about 3.7 g/cm³, which stands in for the glass. The channel's atoms with one, two and three bonds to O number 7, 0 and 1 at interface 1, and 7, 0 and 1 at interface 2. The cell is one of 48 networks that were annealed by switching bonds under a model of springs, with four H atoms on chosen sorts of site. The learned potential PET-MAD relaxed the lowest, and r²SCAN chose among eight for a low energy, a clean gap, a small field in the channel and a usual density. The cell was aged until 47 anneals and pushes with PET-MAD proposed nothing that r²SCAN put 0.01 eV lower. r²SCAN then relaxed its atoms and its period. A real interface has many local structures, and this is only one.", "method": "Plane-wave PAW DFT in our DFT code, with waves that fade out about a cutoff of 510 eV and end at 561, the one k-point (¼, ¼, ¼) and 0.01 eV of Gaussian smearing. The meta-GGA r²SCAN and the screened hybrid HSE06 each relaxed all the atoms, at a fixed lattice. The learned potential PET-MAD, which knows no charge, relaxed 46 starts near this site and proposed 15 forms. Rough neutral single points, and then the relaxed states' orbitals, suggested which charges could be stable with the Fermi level between about -1.6 and 1.9 eV on HSE06's scale below. No charge past ±4 was tried, nor past ±2 in a cell that differs from the clean one only by an O atom or an added H. r²SCAN relaxed the likeliest forms, and some that were built by rule, with the charge +2, +1, 0, −1 or −2. In each charge that it held, it also relaxed any new form among the lowest two that another learned potential found from those forms and 32 or more distortions. That search had two rounds, whose starts and forms are counted together, repeats included. The second had more and other distortions, and handed up to twice as many forms to r²SCAN. HSE06 relaxed the lowest of them and further starts, with the charge +2, +1, 0, −1 or −2. Each charge's lowest state was then solved again, in every functional, with a free spin and a search for lower electronic states. A charge counts only if it stays at the defect. Its periodic images are removed by this study's own solution of Komsa and Pasquarello's model, with a Gaussian charge and a fitted dipole between layers of calculated permittivity, lined up at the far atoms. As a check, HSE06 relaxed each state again in a cell of twice the area, without that search. A layer's band edges are calculated apart, in the same functional on a k-mesh, and lined up by the potential at its inner atoms. They are the bulk material's, and lack a thin layer's confinement, though a monolayer's are those of the lone sheet. A crystal's have r²SCAN's shift from spin–orbit coupling, which nothing else has, and a glass's lie in the tails of its bands. No energy has vibrations or temperature.", "known_errors": "Against 10 measured levels of dangling bonds at Si and SiC under SiO₂, HSE06 was 0.58 eV off on average (28% of the gap). That failed our check, as it did no better between like cases than predicting no change. On Si its +1/0 levels were on average 0.31 eV too low (28%), and its 0/−1 levels 0.13 eV too high (12%). On SiC those of a C adatom over a second-layer C, which may not be the measured centre, were 2.01 eV too high (62%). Against 46 measured levels of main-group defects in bulk crystals, placed in the middle of such stacks' channels, HSE06 gave a value for 43, and was 0.13 eV off on average (7% of the gap). That missed our marks, but beat predicting no change between like cases. Against 24 measured levels of transition metals placed likewise, HSE06 was 0.18 eV off on average (13% of the gap). That passed our check. Against 9 measured levels in insulators, which are less surely assigned, HSE06 gave a value for 7, and was 0.54 eV off on average (8% of the insulator's calculated gap), mostly too low. That missed our marks, but beat predicting no change between like cases. Against 36 measured valence offsets at insulators, HSE06 was 0.73 eV off on average (36% of their size), mostly too low. That missed our marks, but beat predicting no change between like cases. HSE06's isotropic hyperfine couplings were a median of 22% from 9 measured ones. That missed our marks, but beat predicting no change between like cases. This stack's HSE06 barrier for holes from Ge into amorphous GeO₂, as a mean over its interfaces, is 0.59 eV (15%) under the median of 3 laboratories' measurements, which span 0.9 eV. A 4×4 k-mesh moved r²SCAN's formation energies of seven defects by up to 0.03 eV (about 1%) in a stack on Si that is 12 Å wide, and a Si vacancy's by 0.18 eV (about 5%) in one of 11 Å. The search for forms had one round unless the method says two, and it can miss a lower one, above all in a glass. After one round, a harder search put some charge over 0.1 eV lower in r²SCAN in 18 of 70 random defects, by 0.55 eV on average (19% of those formation energies) and up to 1.3. After two, a third round did so in 8 of 50 others, by 0.47 eV on average (23% of those formation energies) and up to 1.0. A state with fewer than two unpaired electrons had our DFT code's light search for lower electronic states, and its standard one lowered none of 180 such states. In 139 defects, VASP's r²SCAN levels on the same structures differed by 0.02 eV on average (0.8% of the first layer's HSE06 gap).", "notes": ["A cell of twice the area moves HSE06's energy of charge +2 by +0.20 eV, so the values aren't converged to better than that.", "The defect may have further levels in its own layer's wider gap, since a charge whose orbital lies in the bands of Ge can't be kept on it here.", "At a level outside the gap of Ge, one of the two charges would in time give its carrier to those bands. It stays at the defect here, since this thin cell's gap is wider or its own atoms hold it."], "conventions": "Edges, levels and orbitals count from each functional's own valence edge of Ge, where that layer comes nearest to the defect. A formation energy has the Fermi level there, and exchanges atoms with O₂ molecules. Atoms keep their numbers in the clean stack. The near atoms' places count from the defect's centre, with z across the layers. Each is at its periodic image nearest that, so a bond may cross the cell's edge. An IAO charge is an atom's charge in our DFT code's intrinsic atomic orbitals. A distortion includes any shift of whole layers against each other, which so small a cell can exaggerate.", "the_site_in_the_clean_stack_in_HSE06": {"atoms": [{"atom": "O158", "bonds_angstrom": ["Ge 1.752", "Ge 1.792"], "bond_angles_degrees": [135.5], "iao_charge": -0.84}], "distances_between_its_neighbours_angstrom": [3.28]}, "band_edges_eV": {"HSE06": {"Ge": {"valence": 0.0, "conduction": 0.67}, "amorphous GeO₂": {"valence": -3.32, "conduction": 1.87}}, "HISS": {"Ge": {"valence": 0.0, "conduction": 0.93}, "amorphous GeO₂": {"valence": -3.82, "conduction": 2.47}}, "TASK": {"Ge": {"valence": 0.0, "conduction": 0.73}, "amorphous GeO₂": {"valence": -2.9, "conduction": 2.33}}, "r²SCAN": {"Ge": {"valence": 0.0, "conduction": 0.26}, "amorphous GeO₂": {"valence": -2.65, "conduction": 1.29}}, "G₀W₀ from HSE06, in the bulk crystal, on HSE06's scale, with no like correction to the defect's levels": {"known_error": "G₀W₀'s edges aren't shown to be better than the hybrids'.", "Ge": {"valence": -0.51, "conduction": 0.27}}}, "lowest held charges as the Fermi level rises through the gap of Ge": {"HSE06": ["0"], "HISS": ["0"], "TASK": ["0"], "r²SCAN": ["0"]}, "charge_transition_levels": [{"charges": "+2/+1", "eV": {"HSE06": -0.36, "HISS": -0.29, "TASK": -0.64, "r²SCAN": -0.52}, "against Ge": {"under the valence edge": ["HSE06", "HISS", "TASK", "r²SCAN"]}, "in_HSE06": {"both_charges_can_be_the_lowest": false, "mass_weighted_distortion_angstrom_root_u": 4.2, "from the edges of Ge, eV": {"over_valence": -0.36, "under_conduction": 1.02}, "from the edges of amorphous GeO₂, eV": {"over_valence": 2.96, "under_conduction": 2.23}, "at the fixed atoms of charge +2": {"vertical_level_eV": -0.08, "relaxation_energy_eV": 0.28}, "eV in a cell of twice the area": -0.43}}, {"charges": "+2/0", "eV": {"HSE06": -0.82, "HISS": -0.75, "TASK": -1.11, "r²SCAN": -1.0}, "against Ge": {"under the valence edge": ["HSE06", "HISS", "TASK", "r²SCAN"]}, "in_HSE06": {"both_charges_can_be_the_lowest": true, "mass_weighted_distortion_angstrom_root_u": 24.8, "note": "The two charges differ in their bonds, so the distortion and any relaxation energy include that rebonding, which may have a barrier.", "from the edges of Ge, eV": {"over_valence": -0.82, "under_conduction": 1.49}, "from the edges of amorphous GeO₂, eV": {"over_valence": 2.49, "under_conduction": 2.69}, "eV in a cell of twice the area": -0.92}}, {"charges": "+1/0", "eV": {"HSE06": -1.29, "HISS": -1.2, "TASK": -1.58, "r²SCAN": -1.49}, "against Ge": {"under the valence edge": ["HSE06", "HISS", "TASK", "r²SCAN"]}, "in_HSE06": {"both_charges_can_be_the_lowest": false, "mass_weighted_distortion_angstrom_root_u": 23.8, "note": "The two charges differ in their bonds, so the distortion and any relaxation energy include that rebonding, which may have a barrier.", "from the edges of Ge, eV": {"over_valence": -1.29, "under_conduction": 1.95}, "from the edges of amorphous GeO₂, eV": {"over_valence": 2.03, "under_conduction": 3.16}, "at the fixed atoms of charge +1": {"vertical_level_eV": 0.41, "relaxation_energy_eV": 1.7}, "eV in a cell of twice the area": -1.41}}, {"charges": "0/−1", "eV": {"HSE06": 1.05, "HISS": 1.36, "TASK": 0.99, "r²SCAN": 0.74}, "against Ge": {"over the conduction edge": ["HSE06", "HISS", "TASK", "r²SCAN"]}, "in_HSE06": {"both_charges_can_be_the_lowest": true, "that without the shift of the whole Ge against the rest": 6.7, "from the edges of Ge, eV": {"over_valence": 1.05, "under_conduction": -0.38}, "from the edges of amorphous GeO₂, eV": {"over_valence": 4.36, "under_conduction": 0.82}, "at the fixed atoms of charge −1": {"vertical_level_eV": 0.65, "relaxation_energy_eV": 0.4}, "eV in a cell of twice the area": 1.01}}, {"charges": "−1/−2", "eV": {"HSE06": 1.09, "HISS": 1.42, "TASK": 1.06, "r²SCAN": 0.81}, "against Ge": {"over the conduction edge": ["HSE06", "HISS", "TASK", "r²SCAN"]}, "in_HSE06": {"both_charges_can_be_the_lowest": true, "mass_weighted_distortion_angstrom_root_u": 5.4, "that without the shift of the whole Ge against the rest": 4.5, "from the edges of Ge, eV": {"over_valence": 1.09, "under_conduction": -0.43}, "from the edges of amorphous GeO₂, eV": {"over_valence": 4.41, "under_conduction": 0.78}, "at the fixed atoms of charge −2": {"vertical_level_eV": 0.76, "relaxation_energy_eV": 0.33}, "eV in a cell of twice the area": 1.08}}], "U = E(q+1) + E(q−1) − 2E(q), in eV, by q": {"+1": {"HSE06": -0.93, "HISS": -0.91, "TASK": -0.94, "r²SCAN": -0.97}, "0": {"HSE06": 2.34, "HISS": 2.57, "TASK": 2.57, "r²SCAN": 2.23}, "−1": {"HSE06": 0.05, "HISS": 0.06, "TASK": 0.07, "r²SCAN": 0.07}}, "charge_states": [{"charge": "+2", "formation_energy_eV": {"HSE06": 4.39, "HISS": 4.52, "r²SCAN": 4.85}, "in_HSE06": {"net_spin_moment_mu_B": 0, "atoms": [{"atom": "Ge113", "bonds_angstrom": {"O183": 1.709, "O169": 1.72, "O150": 1.721, "O170": 1.911}, "bond_angles_degrees": [102.5, 103.4, 108.3, 110.5, 114.6, 116.5], "iao_charge": 1.66, "iao_charge_in_the_clean_stack": 1.63}, {"atom": "Ge82", "bonds_angstrom": {"Ge79": 2.411, "Ge78": 2.414, "Ge73": 2.419}, "bond_angles_degrees": [114.6, 118.0, 119.2], "iao_charge": 0.26, "iao_charge_in_the_clean_stack": 0.51}], "distances_across_the_defect_angstrom": {"Ge113–Ge82": 5.06}, "new_bonds_angstrom": {"Ge113–O170": 1.91}, "largest_move_of_a_host_atom_angstrom": {"within 5 Å": 1.6, "beyond": 1.17}, "localised_orbitals": [{"eV": -0.04, "spin": "both", "filling": 0.0, "share_on_the_near_atoms": 0.54, "largest_shares": {"Ge82": 0.42}}], "included_correction_for_periodic_images_eV": 0.31, "near_atoms_angstrom": {"Ge82": [0.78, 0.3, -1.9], "O132": [1.34, 0.75, 1.76], "O150": [-0.21, -1.69, 2.41], "Ge73": [-1.24, 1.59, -2.21], "Ge115": [0.67, -0.28, 3.02], "Ge79": [0.76, -2.06, -2.37], "O130": [-0.22, 2.92, 1.53], "Ge113": [-1.55, -2.46, 1.65], "Ge106": [1.46, 2.52, 1.72], "O183": [-2.84, -1.45, 1.18], "O147": [-2.35, 1.16, 2.3], "O169": [-1.03, -3.35, 0.27], "Ge89": [-1.26, -3.17, -1.52], "Ge123": [-3.51, 0.13, 1.53], "O168": [2.78, -2.64, 0.15], "O129": [-3.77, 0.85, -0.01], "Ge78": [2.89, 1.39, -2.32], "O170": [-2.42, -3.78, 2.72]}}, "change of HSE06's formation energy in a cell of twice the area, eV": 0.2, "higher_forms_without_the_electronic_search": {"r²SCAN": [{"eV_higher": 0.86, "net_spin_moment_mu_B": 0, "new_bonds_angstrom": {"Ge78–Ge79": 2.81, "Ge82–O150": 1.85, "Ge82–O168": 2.0, "Ge82–O169": 1.93}, "broken_bonds_angstrom": {"Ge73–Ge82": 4.48, "Ge78–Ge82": 3.86}}]}}, {"charge": "+1", "formation_energy_eV": {"HSE06": 4.03, "HISS": 4.23, "r²SCAN": 4.33}, "in_HSE06": {"net_spin_moment_mu_B": 1, "atoms": [{"atom": "Ge113", "bonds_angstrom": {"O183": 1.708, "O169": 1.714, "O150": 1.723, "O170": 1.928}, "bond_angles_degrees": [101.3, 102.8, 109.4, 111.4, 114.0, 116.6], "iao_charge": 1.65, "iao_charge_in_the_clean_stack": 1.63}, {"atom": "Ge82", "bonds_angstrom": {"Ge79": 2.434, "Ge78": 2.442, "Ge73": 2.448}, "bond_angles_degrees": [106.5, 109.6, 111.3], "iao_charge": 0.04, "iao_charge_in_the_clean_stack": 0.51}], "distances_across_the_defect_angstrom": {"Ge113–Ge82": 4.72}, "new_bonds_angstrom": {"Ge113–O170": 1.93}, "largest_move_of_a_host_atom_angstrom": {"within 5 Å": 1.57, "beyond": 1.13}, "hirshfeld_spins": {"Ge82": 0.51}, "hyperfine_couplings_MHz": [{"atom": "Ge82", "isotope": "Ge-73", "isotropic": -157.2, "principal_values": [-208.2, -132.0, -131.6]}, {"atom": "Ge64", "isotope": "Ge-73", "isotropic": -12.0, "principal_values": [-17.0, -9.7, -9.3]}, {"atom": "Ge70", "isotope": "Ge-73", "isotropic": -9.5, "principal_values": [-14.1, -7.4, -7.0]}, {"atom": "Ge73", "isotope": "Ge-73", "isotropic": -3.7, "principal_values": [-8.6, -2.0, -0.6]}], "localised_orbitals": [{"eV": 0.47, "spin": "down", "filling": 0.0, "share_on_the_near_atoms": 0.53, "largest_shares": {"Ge82": 0.36, "Ge73": 0.06, "Ge79": 0.06}}], "included_correction_for_periodic_images_eV": 0.08, "near_atoms_angstrom": {"Ge82": [0.77, 0.27, -1.47], "O132": [1.39, 0.77, 1.82], "O150": [-0.18, -1.69, 2.4], "Ge73": [-1.18, 1.54, -2.24], "Ge115": [0.69, -0.28, 3.03], "Ge79": [0.76, -1.99, -2.37], "O130": [-0.22, 2.91, 1.53], "Ge113": [-1.52, -2.45, 1.62], "O183": [-2.83, -1.44, 1.19], "Ge106": [1.46, 2.54, 1.71], "O147": [-2.35, 1.17, 2.3], "O169": [-1.03, -3.36, 0.26], "Ge89": [-1.22, -3.17, -1.55], "Ge123": [-3.49, 0.14, 1.51], "O168": [2.79, -2.64, 0.13], "O129": [-3.75, 0.86, -0.03], "Ge78": [2.81, 1.33, -2.3], "O170": [-2.41, -3.77, 2.71]}}, "change of HSE06's formation energy in a cell of twice the area, eV": 0.12, "higher_forms_without_the_electronic_search": {"r²SCAN": [{"eV_higher": 0.21, "net_spin_moment_mu_B": 1}, {"eV_higher": 0.87, "net_spin_moment_mu_B": 1, "new_bonds_angstrom": {"Ge82–O150": 1.87, "Ge82–O168": 2.01, "Ge82–O169": 1.93}, "broken_bonds_angstrom": {"Ge73–Ge82": 4.36, "Ge78–Ge82": 3.81}}]}}, {"charge": "0", "formation_energy_eV": {"HSE06": 2.74, "HISS": 3.03, "r²SCAN": 2.84}, "in_HSE06": {"net_spin_moment_mu_B": 0, "atoms": [{"atom": "Ge113", "bonds_angstrom": {"O150": 1.752, "O169": 1.77, "O183": 1.771, "Ge82": 2.558}, "bond_angles_degrees": [98.6, 105.8, 106.7, 107.7, 115.9, 119.8], "iao_charge": 1.28, "iao_charge_in_the_clean_stack": 1.63}, {"atom": "Ge82", "bonds_angstrom": {"Ge79": 2.436, "Ge73": 2.452, "Ge78": 2.526, "Ge113": 2.558}, "bond_angles_degrees": [89.4, 101.7, 104.3, 108.5, 112.2, 138.1], "iao_charge": -0.06, "iao_charge_in_the_clean_stack": 0.51}], "distances_across_the_defect_angstrom": {"Ge113–Ge82": 2.56}, "new_bonds_angstrom": {"Ge82–Ge113": 2.56}, "largest_move_of_a_host_atom_angstrom": {"within 5 Å": 0.48, "beyond": 0.64}, "included_correction_for_periodic_images_eV": 0.0, "near_atoms_angstrom": {"Ge113": [-0.34, -1.19, 0.56], "Ge82": [0.59, 0.09, -1.44], "O183": [-1.97, -0.82, 1.16], "O150": [0.72, -1.31, 1.95], "O169": [-0.62, -2.85, 0.02], "Ge73": [-1.19, 1.51, -2.36], "O132": [1.99, 1.22, 2.1], "O130": [-0.13, 2.84, 1.57], "Ge115": [1.19, -0.03, 3.04], "Ge79": [0.81, -2.01, -2.65], "Ge123": [-3.1, 0.46, 1.4], "O129": [-3.47, 1.17, -0.14], "Ge78": [2.73, 1.28, -2.09], "O168": [2.64, -2.59, 0.03], "Ge89": [-1.11, -3.13, -1.68], "Ge106": [1.6, 2.9, 1.78], "O147": [-2.38, 1.69, 2.38]}}, "change of HSE06's formation energy in a cell of twice the area, eV": 0.0, "higher_forms_without_the_electronic_search": {"r²SCAN": [{"eV_higher": 1.27, "net_spin_moment_mu_B": 0, "new_bonds_angstrom": {"Ge113–O170": 1.96}}]}}, {"charge": "−1", "formation_energy_eV": {"HSE06": 3.79, "HISS": 4.39, "r²SCAN": 3.59}, "in_HSE06": {"net_spin_moment_mu_B": 1, "atoms": [{"atom": "Ge113", "bonds_angstrom": {"O150": 1.784, "O169": 1.788, "O183": 1.796, "Ge82": 2.632}, "bond_angles_degrees": [100.8, 104.0, 104.5, 105.7, 110.2, 129.1], "iao_charge": 1.16, "iao_charge_in_the_clean_stack": 1.63}, {"atom": "Ge82", "bonds_angstrom": {"Ge79": 2.459, "Ge73": 2.466, "Ge78": 2.584, "Ge113": 2.632}, "bond_angles_degrees": [87.8, 95.7, 99.3, 104.8, 106.7, 152.0], "iao_charge": -0.1, "iao_charge_in_the_clean_stack": 0.51}], "distances_across_the_defect_angstrom": {"Ge113–Ge82": 2.63}, "new_bonds_angstrom": {"Ge82–Ge113": 2.63}, "largest_move_of_a_host_atom_angstrom": {"within 5 Å": 0.51, "beyond": 0.33}, "hirshfeld_spins": {"Ge82": 0.19, "Ge113": 0.14, "Ge78": 0.13, "Ge69": 0.06}, "hyperfine_couplings_MHz": [{"atom": "Ge82", "isotope": "Ge-73", "isotropic": -286.8, "principal_values": [-298.2, -285.2, -277.0]}, {"atom": "Ge113", "isotope": "Ge-73", "isotropic": -236.7, "principal_values": [-248.5, -231.0, -230.6]}, {"atom": "Ge78", "isotope": "Ge-73", "isotropic": -161.1, "principal_values": [-171.2, -157.5, -154.7]}, {"atom": "Ge69", "isotope": "Ge-73", "isotropic": -55.9, "principal_values": [-60.5, -54.4, -52.7]}], "localised_orbitals": [{"eV": 0.72, "spin": "up", "filling": 1.0, "share_on_the_near_atoms": 0.6, "largest_shares": {"Ge82": 0.17, "Ge78": 0.14, "Ge113": 0.13, "Ge69": 0.06}}], "included_correction_for_periodic_images_eV": 0.04, "near_atoms_angstrom": {"Ge82": [0.61, 0.14, -1.18], "Ge113": [-0.6, -1.29, 0.67], "O150": [0.56, -1.42, 2.02], "O183": [-2.19, -1.0, 1.47], "Ge73": [-1.13, 1.47, -2.31], "O132": [1.94, 1.11, 2.03], "O169": [-0.81, -2.97, 0.11], "Ge115": [1.14, -0.11, 2.99], "O130": [-0.14, 2.8, 1.6], "Ge79": [0.8, -1.92, -2.51], "Ge123": [-3.2, 0.41, 1.5], "O129": [-3.47, 1.05, -0.08], "Ge106": [1.6, 2.8, 1.74], "Ge78": [2.71, 1.27, -2.17], "O168": [2.67, -2.57, 0.09], "Ge89": [-1.12, -3.14, -1.64], "O147": [-2.38, 1.66, 2.39]}}, "change of HSE06's formation energy in a cell of twice the area, eV": -0.03, "higher_forms_without_the_electronic_search": {"r²SCAN": [{"eV_higher": 0.49, "net_spin_moment_mu_B": 1}, {"eV_higher": 0.57, "net_spin_moment_mu_B": 1}, {"eV_higher": 1.34, "net_spin_moment_mu_B": 1, "new_bonds_angstrom": {"Ge82–O150": 1.93, "Ge82–O168": 2.03, "Ge82–O169": 1.97}, "broken_bonds_angstrom": {"Ge73–Ge82": 3.95, "Ge78–Ge82": 3.54}}]}}, {"charge": "−2", "formation_energy_eV": {"HSE06": 4.88, "HISS": 5.81, "r²SCAN": 4.4}, "in_HSE06": {"net_spin_moment_mu_B": 0, "atoms": [{"atom": "Ge113", "bonds_angstrom": {"O169": 1.816, "O183": 1.824, "O150": 1.827, "Ge82": 2.691}, "bond_angles_degrees": [96.3, 101.0, 101.5, 101.8, 113.9, 136.1], "iao_charge": 1.01, "iao_charge_in_the_clean_stack": 1.63}, {"atom": "Ge82", "bonds_angstrom": {"Ge79": 2.492, "Ge73": 2.495, "Ge78": 2.621, "Ge113": 2.691}, "bond_angles_degrees": [85.7, 89.7, 93.1, 97.8, 102.8, 163.9], "iao_charge": -0.1, "iao_charge_in_the_clean_stack": 0.51}], "distances_across_the_defect_angstrom": {"Ge113–Ge82": 2.69}, "new_bonds_angstrom": {"Ge82–Ge113": 2.69}, "largest_move_of_a_host_atom_angstrom": {"within 5 Å": 0.73, "beyond": 0.29}, "localised_orbitals": [{"eV": 0.82, "spin": "both", "filling": 1.0, "share_on_the_near_atoms": 0.64, "largest_shares": {"Ge113": 0.15, "Ge82": 0.15, "Ge78": 0.14, "Ge69": 0.06}}], "included_correction_for_periodic_images_eV": 0.19, "near_atoms_angstrom": {"Ge82": [0.68, 0.18, -0.95], "Ge113": [-0.82, -1.34, 0.68], "O150": [0.41, -1.47, 2.03], "Ge73": [-1.03, 1.44, -2.26], "O132": [1.89, 1.06, 2.05], "O183": [-2.37, -1.13, 1.62], "Ge79": [0.8, -1.83, -2.41], "Ge115": [1.05, -0.17, 2.97], "O169": [-0.94, -3.07, 0.16], "O130": [-0.16, 2.8, 1.61], "Ge106": [1.58, 2.75, 1.71], "Ge123": [-3.28, 0.34, 1.53], "O129": [-3.5, 0.97, -0.06], "Ge89": [-1.1, -3.15, -1.61], "Ge78": [2.68, 1.25, -2.27], "O168": [2.72, -2.56, 0.1], "O147": [-2.41, 1.6, 2.38]}}, "change of HSE06's formation energy in a cell of twice the area, eV": -0.04, "higher_forms_without_the_electronic_search": {"HSE06": [{"eV_higher": 0.05, "net_spin_moment_mu_B": 0}], "r²SCAN": [{"eV_higher": 0.81, "net_spin_moment_mu_B": 0, "new_bonds_angstrom": {"Ge82–O150": 1.97, "Ge82–O168": 2.06, "Ge82–O169": 1.98}, "broken_bonds_angstrom": {"Ge73–Ge82": 3.7, "Ge78–Ge82": 3.4}}]}}], "to_add_to_HSE06's_formation_energies_eV": {"with O from amorphous GeO₂ that is in equilibrium with the element Ge": -2.42}, "agreement_of_the_functionals": {"formation_energies_of_one_sign": "5 of 5"}, "run_times": ["r²SCAN relaxation in our DFT code, 19 runs (186 to 187 atoms): 116 to 1,217 s each on 16 vCPUs (AMD EPYC, AMD EPYC 9755, Intel Xeon, Intel Xeon 6975P-C).", "search of the defect's forms with the learned potential PET-MAD, 2 runs (186 atoms): 163 to 177 s each on 16 vCPUs (AMD EPYC, Intel Xeon).", "r²SCAN single point with a search for lower states in our DFT code (187 atoms): 158 s on 16 vCPUs (AMD EPYC).", "r²SCAN rough single points on the proposed forms in our DFT code, 4 runs (186 atoms): 118 to 176 s each on 16 vCPUs (AMD EPYC, AMD EPYC 9755, Intel Xeon).", "relaxations with a learned potential, and not DFT, 10 runs (186 atoms): 4 to 18 s each on one shared H100.", "r²SCAN single point with a search for lower states in our DFT code, 5 runs (186 atoms): 12 to 17 s each on one H100.", "r²SCAN relaxation in our DFT code, 12 runs (186 to 187 atoms): 13 to 24 s each on one H100.", "HSE06 relaxation in our DFT code (187 atoms): 456 s on 16 vCPUs (AMD EPYC).", "HSE06 single point with a search for lower states in our DFT code, 10 runs (186 to 187 atoms): 40 to 57 s each on one H100.", "HSE06 relaxation in our DFT code, 11 runs (186 to 373 atoms): 20 to 118 s each on one H100.", "HISS single point with a search for lower states in our DFT code, 5 runs (186 atoms): 54 to 58 s each on one H100.", "HISS single point with a search for lower states in our DFT code (187 atoms): 71 s on one H200.", "TASK single point with a search for lower states in our DFT code, 5 runs (186 atoms): 13 to 17 s each on one H100.", "TASK single point with a search for lower states in our DFT code (187 atoms): 157 s on 16 vCPUs (AMD EPYC).", "HSE06 relaxation in our DFT code (374 atoms): 2,540 s on 60 vCPUs (Intel Xeon)."]}